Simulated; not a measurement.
{"formula": "Nb2O5", "space_group": "C2/m", "property": "relaxed structure and formation energy", "method": {"name": "r²SCAN", "program": "dft", "known_error": "On oxides and halides in our tests, it missed measured formation enthalpies by 0.07 eV per atom and volumes by 1% on average. Its competing phases and elements may have used one too. Put on one zero, their energies agreed within 0.13 meV per atom in nine of ten, but about one magnetic run in fifty ended in another state."}, "notes": ["A learned potential took the relaxation's first steps, and DFT finished it. No distortion of lower symmetry was looked for, except any that an order of spins or orbitals brings, so the crystal may be unstable against one.", "The hull is built from a list of measured and predicted phases of these elements, in the same method. Most of those were relaxed by a learned potential and then loosely by DFT, which in a few left the potential's cell as it was.", "In our tests the cohesive energies of 22 transition metals missed by 0.4 eV per atom on average, and a compound carries its elements' errors in proportion.", "A label such as Nb1 counts that element's sites, in the structure's order.", "The formation energy is relative to bcc Nb and O₂ molecules.", "The relaxed crystal is itself among the listed phases, one from the Materials Project.", "The gap in r²SCAN is typically 20 to 30% too narrow, by our tests."], "values": {"formation_energy_eV_per_atom": -2.884, "energy_above_hull_meV_per_atom": 0, "cohesive_energy_eV_per_atom": 6.75, "band_gap_eV": 2.14, "gap_is_direct": false, "least_direct_gap_eV": 2.58, "density_g_per_cm3": 4.46, "volume_Å3_per_atom": 14.14, "magnetic_order": "none", "dimensions_of_bonding": 3, "is_polar": false, "nearest_neighbours_Å": {"Nb–O": 1.75}, "neighbours": {"Nb1 and Nb4": "6 O at 1.88 to 2.24 Å [NbO₆ octahedron, uneven bonds, angles 82 to 98°]", "Nb2": "6 O (4 at 1.78 to 1.98 and 2 at 2.28 to 2.36 Å) [NbO₆ octahedron, uneven bonds, angles 72 to 106°]", "Nb3": "6 O (5 at 1.75 to 2.18 and 1 at 2.50 Å) [NbO₆ octahedron, uneven bonds, angles 71 to 108°]", "Nb5, Nb6 and Nb7": "6 O at 1.77 to 2.33 Å [NbO₆ octahedron, uneven bonds, angles 74 to 106°]", "Nb8": "6 O (2 at 1.79, 2 at 2.01 and 2 at 2.29 to 2.30 Å, the nearest two 103° apart) [NbO₆ octahedron, uneven bonds, angles 73 to 104°]", "O1": "3 Nb (1 at 1.87, 1 at 2.18 and 1 at 2.36 Å)", "O2, O5, O6, O9, O10, O14 and O15": "2 Nb (1 at 1.75 to 1.79 and 1 at 2.08 to 2.24 Å) (165 to 178° apart)", "O3, O4, O8, O11, O17 and O20": "2 Nb at 1.88 to 1.94 Å (162 to 179° apart)", "O7": "4 Nb (2 at 2.01, 1 at 2.28 and 1 at 2.50 Å, the nearest two 141° apart)", "O12, O13, O16, O18 and O19": "3 Nb (2 at 1.98 to 2.00 and 1 at 2.29 to 2.33 Å, the nearest two 144 to 148° apart)"}, "shortest_distances_of_other_pairs_Å": {"Nb–Nb": 3.28}, "lowest_mixture_of_other_formulas": [{"formula": "Nb12O29", "space_group": "C2/m", "share_of_atoms": 0.976, "formation_energy_eV_per_atom": -2.881, "structure_is_from": "the Materials Project"}, {"formula": "O2", "space_group": "C2/m", "share_of_atoms": 0.024, "formation_energy_eV_per_atom": -0.028, "structure_is_from": "the Materials Project"}], "energy_above_that_mixture_meV_per_atom": -71}, "measured": ["Measured on Nb2O5 (phase not stated): band gap 3.49 eV (approximate).", "Measured on Nb2O5 (orthorhombic, Pbam): band gap 3.5 eV.", "Measured on Nb2O5 (phase not stated): band gap 3.49 eV.", "Measured on Nb2O5 (phase not stated): cohesive energy 6.85 eV per atom (atomization enthalpy at 298 K, from measured heats, thermochemical cycle).", "Measured on Nb2O5 (phase not stated): cohesive energy 6.79 eV per atom.", "Measured on Nb2O5 (phase not stated): density 4.47 g/cm³ (theoretical (fully dense)).", "Measured on Nb2O5 (phase not stated): density 4.6 g/cm³ (given as specific gravity).", "Measured on Nb2O5 (phase not stated): density 4.55 g/cm³.", "Measured on Nb2O5 (phase not stated): formation enthalpy -1903.3 kJ/mol, or -2.8181 eV/atom.", "Measured on Nb2O5 (phase not stated): formation enthalpy -1910 kJ/mol (298 K).", "Measured on Nb2O5 (phase not stated): formation enthalpy -1905.8 kJ/mol.", "Measured on Nb2O5 (C2/c): volume 11.91 Å³/atom (diffraction)."], "structure": {"cell": {"a": 28.752, "b": 3.8, "c": 17.712, "beta": 125.08}, "sites": [["Nb", "4i", 0.0203, 0, 0.3707], ["Nb", "4i", 0.0613, 0, 0.1015], ["Nb", "4i", 0.0751, 0, 0.9024], ["Nb", "4i", 0.1122, 0, 0.6332], ["Nb", "4i", 0.1548, 0, 0.3714], ["Nb", "4i", 0.2079, 0, 0.9021], ["Nb", "4i", 0.2476, 0, 0.6325], ["Nb", "4i", 0.3417, 0, 0.8994], ["O", "4i", 0.015, 0, 0.9403], ["O", "4i", 0.0246, 0, 0.7828], ["O", "4i", 0.0522, 0, 0.6481], ["O", "4i", 0.0652, 0, 0.5004], ["O", "4i", 0.0919, 0, 0.3687], ["O", "4i", 0.102, 0, 0.2238], ["O", "4i", 0.1298, 0, 0.0742], ["O", "4i", 0.1447, 0, 0.9132], ["O", "4i", 0.1689, 0, 0.7802], ["O", "4i", 0.1875, 0, 0.6371], ["O", "4i", 0.2082, 0, 0.5012], ["O", "4i", 0.23, 0, 0.3581], ["O", "4i", 0.2734, 0, 0.0615], ["O", "4i", 0.2855, 0, 0.9148], ["O", "4i", 0.3041, 0, 0.7764], ["O", "4i", 0.3311, 0, 0.6404], ["O", "4i", 0.3764, 0, 0.3557], ["O", "4i", 0.4114, 0, 0.0551], ["O", "4i", 0.4255, 0, 0.9113], ["O", "4i", 0.4808, 0, 0.6472]], "relaxed_in": "r²SCAN", "before_relaxation": {"source": "a calculated one from the Materials Project", "space_group": "C2/m", "cell": {"a": 29.003, "b": 3.837, "c": 17.857, "beta": 125.06}, "sites": [["Nb", "4i", 0.0205, 0, 0.3706], ["Nb", "4i", 0.0614, 0, 0.1012], ["Nb", "4i", 0.0748, 0, 0.9025], ["Nb", "4i", 0.1123, 0, 0.6335], ["Nb", "4i", 0.1551, 0, 0.3714], ["Nb", "4i", 0.2078, 0, 0.9024], ["Nb", "4i", 0.2479, 0, 0.6331], ["Nb", "4i", 0.342, 0, 0.9001], ["O", "4i", 0.0151, 0, 0.9404], ["O", "4i", 0.0241, 0, 0.7822], ["O", "4i", 0.0521, 0, 0.6481], ["O", "4i", 0.0654, 0, 0.5006], ["O", "4i", 0.0919, 0, 0.369], ["O", "4i", 0.102, 0, 0.2241], ["O", "4i", 0.1294, 0, 0.0734], ["O", "4i", 0.1447, 0, 0.9136], ["O", "4i", 0.1687, 0, 0.7799], ["O", "4i", 0.1875, 0, 0.6377], ["O", "4i", 0.2085, 0, 0.5015], ["O", "4i", 0.2295, 0, 0.3575], ["O", "4i", 0.2733, 0, 0.061], ["O", "4i", 0.2853, 0, 0.9151], ["O", "4i", 0.3044, 0, 0.7766], ["O", "4i", 0.3309, 0, 0.6406], ["O", "4i", 0.3762, 0, 0.3555], ["O", "4i", 0.4115, 0, 0.0551], ["O", "4i", 0.4256, 0, 0.9119], ["O", "4i", 0.4808, 0, 0.6476]]}}, "notes_on_the_results": {"notes": ["Through its 6 O, each Nb shares edges with 0 to 4 Nb, and corners with 4 to 6 Nb (Nb–O–Nb 141 to 179°).", "Another structure of this formula, a measured one (COD 1528678) in space group C2/c, lies 4 meV per atom below the crystal, which counts as a tie, and its volume is about 15% smaller.", "No moments survive from a start with parallel spins.", "The band gap is indirect, from the zone-boundary point k = (0.5, 0.5, 0) to Γ. The least direct gap lies at Γ. Here k is in the reciprocal axes of the conventional cell."]}, "run_times": {"relaxation_and_ground_state": ["The learned potential PET-MAD, first guess at the structure, which DFT may not use (56 atoms): 16 s on 4 vCPUs (Intel Xeon).", "r²SCAN single point, 2 runs (56 atoms): 20 s (20 k-points, spin-polarised) and 29 s (80 k-points) on 16 vCPUs (AMD EPYC).", "r²SCAN relaxation (56 atoms, 20 k-points, 7 steps): 21 s on 16 vCPUs (AMD EPYC).", "r²SCAN single point with band energies, 2 runs (56 atoms, 20 k-points): 24 s (bands at 27 k-points) and 35 s (bands at 51 k-points) on 16 vCPUs (AMD EPYC).", "Together these used 35 vCPU-minutes."]}}